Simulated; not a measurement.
{"formula": "Sr2Ag4AuGa3", "space_group": "P-4m2", "property": "plasma frequency and Fermi velocity", "method": {"name": "r²SCAN", "program": "The DFT code and BoltzTraP2 26.3.1", "known_error": "In our tests on 28 metals, its plasma frequencies missed the measured ones by 13% in the median and were mostly too high, most of all in the magnets Fe and FeSn, at 1.7 and 2.6 times the measured."}, "notes": ["BoltzTraP2 interpolated the bands from 594 irreducible k-points. The sums over the Fermi surface are at 300 K, without spin–orbit coupling. The plasma frequency is Drude's, unscreened. All electrons are taken to have one mean free path λ, which isn't calculated. Correlations that make electrons heavier are left out."], "structure": {"cell": {"a": 4.517, "c": 10.88}, "sites": [["Sr", "2g", 0, 0.5, 0.2544], ["Ag", "1a", 0, 0, 0], ["Ag", "1b", 0.5, 0.5, 0], ["Ag", "2g", 0, 0.5, 0.6422], ["Au", "1c", 0.5, 0.5, 0.5], ["Ga", "1d", 0, 0, 0.5], ["Ga", "2g", 0, 0.5, 0.8781]], "relaxed_in": "r²SCAN", "starting_structure": "a calculated one from the Alexandria database"}, "values": {"plasma_frequency_eV": 5.15, "rms_fermi_velocity_1e5_m_per_s": 7.09, "resistivity_times_mean_free_path_1e-16_ohm_m2": 13.9, "lowest_plasma_frequency_eV": 4.02, "highest_plasma_frequency_eV": 5.63, "resistivity_times_mean_free_path_along_best_axis_1e-16_ohm_m2": 11.3, "resistivity_times_mean_free_path_along_worst_axis_1e-16_ohm_m2": 25.1}, "ground_state": {"method": "r²SCAN", "program": "dft", "energy_above_hull_meV_per_atom": 90, "magnetic_order": "none"}, "notes_on_the_results": {"notes": ["The plasma frequency is 5.63 eV in the ab plane and 4.02 along c, with a root mean square of 5.15. On their own k-mesh, these sums have 0.45 states per eV and atom at the Fermi level.", "The resistivity times λ is 11.3 × 10⁻¹⁶ Ω m² in the ab plane and 25.1 along c, with a harmonic mean of 13.9."]}, "run_times": {"this_property": ["r²SCAN single point with band energies (10 atoms, 196 k-points, bands at 42 k-points): 51 s on 4 vCPUs (Intel Xeon).", "r²SCAN single point with band energies, 6 runs (10 atoms, 196 k-points): from 20 s (bands at 105 k-points) to 1.8 min (bands at 320 k-points) on 16 vCPUs, summing to 4.8 min.", "BoltzTraP2, band interpolation and Boltzmann transport, 4 runs (10 atoms): from 8 s (9 bands, 42 irreducible k-points) to 12 s (10 bands, 594 irreducible k-points) on 4 vCPUs (AMD EPYC), summing to 36 s.", "Together these used 82 vCPU-minutes."]}}